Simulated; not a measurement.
{"material": "amorphous SiO₂/largely crystalline HfO₂ with an oxide layer of 75% P and 25% In", "family": "dipole layers between amorphous silica and largely crystalline hafnia", "design": {"dopant": "P", "codopant": "In", "share": 25}, "added_cations_1e14_per_cm2": {"In": 1.81, "P": 5.44}, "method": "Learned potentials made this structure. NEP89 quenched the two films, and PET-MAD relaxed them, and then, with every mass set to 25 u, melted the middle of the stack at 5000 K, held it at 3200 K for 4.5 ps, cooled it to 1400 K in 9 ps and then to 100 K, and relaxed it. r²SCAN at 500 eV (PAW, Γ point, dipole correction) then relaxed it for up to 12 steps, towards 0.12 eV/Å. Atoms tagged 0 stayed where the potentials put them, and those tagged 2 moved as one body. The undoped stacks' and crystalline oxides' values were calculated beforehand in the DFT code, with the same PAW files. A threshold shift is the vacuum step of a blank, which is the same stack with a layer of HfO₂, less this stack's. In trials with P alone, no chain of bonds joined the silica to the hafnia in 3 of 16 cells. The shift of such a cell is that of two separate faces with the oxide between them, and not of a bonded gate stack.", "check_against_measurements": "This method missed its check: for six elements, differences between mean shifts were 0.32 V off, where 0.25 was allowed and predicting no change gives 0.44. That supports a large change's direction, and not its size. The other quantities are unchecked. No measured shift was compared for In. No measured shift was compared for P.", "limits": "There is no silicon channel, gate metal or fixed charge, and the layer was put at the interface by hand. The potentials have no explicit long-range electrostatics. PET-MAD's energies favour large dipoles more than r²SCAN's do, so it probably exaggerates differences between layers. The slab's free faces can set its gap. The melt's height is fixed by an assumed volume for each oxide, which the added thickness mostly repeats.", "note": "This is one small glass. Its step scatters from glass to glass by 0.6 to 1.2 V, depending on the layer, so only the mean of many is a prediction. A state's shares are as the DFT code divides it among the atoms, and another division would give other shares.", "zero_of_the_shifts": "The blank only adds HfO₂ to HfO₂, which should shift nothing, yet its vacuum step lies 0.26 ± 0.05 V from that of the stack with no layer, for an unknown cause. So the zero of these shifts is unsure by about that much, and those from the blank were mostly more negative than the measured ones.", "threshold_shift_of_all_cells_V": {"mean": -0.354, "standard_error": 0.098, "cells": 124, "mean_from_the_stack_with_no_layer": -0.081}, "r2SCAN": {"vacuum_step_hafnia_less_silica_eV": -0.795, "slab_gap_eV": 3.453, "highest_filled_state_shares": {"Si": 0.0, "O": 0.95, "Hf": 0.05, "P": 0.0, "In": 0.0}, "lowest_empty_state_shares": {"Si": 0.0, "O": 0.48, "Hf": 0.12, "P": 0.02, "In": 0.38}, "threshold_shift_V": -1.607, "largest_force_left_eV_per_angstrom": 0.077, "dopants": {"In": {"effective_coordination_number": 4.91, "oxygen_bond_angstrom": 2.117, "share_of_its_oxygens_on_Si": 0.0, "share_of_its_oxygens_on_Hf": 0.44}, "P": {"effective_coordination_number": 3.89, "oxygen_bond_angstrom": 1.537, "share_of_its_oxygens_on_Si": 0.22, "share_of_its_oxygens_on_Hf": 0.48}}, "Si_O_Si_bridges": 45, "oxygens_on_one_Si": 6, "O_O_bonds": 0}, "structure_from_the_learned_potentials": {"cell_angstrom": [10.5, 10.5, 30.0], "elements": "Si O O O O O Si Si Si O O Si O O O O Si O Si O O Si Si O O O Si O O Si O O Si Si O Si O Si O O Si Si Si O O O O O Si O O O O O O O O O Si O O O Si O Si O Si O O O Si O Hf Hf Hf O O O O O O O O O O O O Hf Hf Hf O O Hf Hf Hf O Hf Hf O Hf Hf O O O O O Hf O O O Hf Hf O Hf O O O Hf O Hf O O O O O O O O Hf O O O O O O Hf Hf Hf O Hf O O O O O P O O O O O O P O In O O O In P O P P P O O O O O O", "tags": "11100010111010010101100000010100011110001100100101010010101101101001010122221122211221111112112221212121112211112111221221111222221221212221112211111111111111111111111111", "positions_angstrom": [[9.499, 4.101, 11.085], [0.168, 2.988, 10.734], [3.886, 10.021, 9.47], [1.648, 9.165, 5.608], [3.771, 7.743, 5.23], [7.476, 1.032, 5.871], [1.716, 2.561, 11.309], [8.667, 5.42, 8.284], [0.46, 6.308, 12.427], [1.401, 1.255, 12.193], [5.634, 3.223, 11.147], [5.131, 8.196, 6.017], [10.037, 9.938, 12.576], [7.151, 5.95, 8.164], [3.136, 3.356, 7.173], [6.024, 6.875, 11.49], [9.757, 3.975, 6.262], [1.491, 6.472, 13.712], [4.71, 3.02, 7.145], [3.173, 2.174, 10.519], [2.016, 4.427, 9.298], [0.182, 9.459, 6.224], [2.316, 7.725, 5.926], [6.136, 0.165, 7.893], [9.752, 8.157, 5.887], [8.655, 4.036, 7.45], [6.038, 0.501, 6.334], [1.984, 9.358, 11.345], [9.465, 2.635, 5.457], [2.468, 5.06, 10.742], [4.958, 1.707, 6.207], [1.26, 6.576, 5.507], [10.224, 6.617, 6.072], [3.441, 9.041, 10.703], [3.903, 6.139, 13.039], [4.783, 2.249, 10.184], [9.844, 7.457, 12.525], [5.891, 5.716, 7.175], [1.317, 1.88, 8.475], [0.708, 3.971, 6.979], [5.527, 10.21, 9.3], [5.062, 5.7, 11.986], [0.189, 0.71, 8.634], [9.818, 6.382, 7.643], [7.53, 8.874, 12.249], [0.458, 9.828, 7.8], [9.933, 0.17, 5.508], [5.676, 0.916, 10.369], [9.016, 1.282, 6.224], [2.179, 3.97, 11.949], [6.062, 6.858, 6.001], [0.044, 0.252, 10.16], [9.345, 1.273, 7.845], [4.539, 5.926, 8.067], [3.483, 7.606, 9.901], [2.402, 7.455, 7.537], [9.123, 5.056, 9.816], [9.585, 5.311, 5.334], [0.726, 10.395, 11.592], [4.086, 5.221, 10.766], [4.741, 8.423, 7.588], [4.659, 9.026, 11.82], [8.981, 8.759, 13.016], [5.104, 2.772, 8.69], [6.188, 8.478, 11.434], [5.697, 9.625, 5.511], [1.774, 3.389, 8.044], [1.472, 6.296, 11.131], [5.662, 4.224, 6.576], [10.07, 4.957, 12.34], [3.788, 7.325, 8.343], [6.374, 8.956, 9.886], [4.439, 4.5, 24.33], [7.939, 9.753, 24.348], [6.189, 1.836, 23.233], [7.939, 0.721, 22.956], [2.785, 4.452, 21.243], [7.766, 1.363, 19.206], [6.191, 8.459, 24.717], [4.44, 3.248, 22.745], [7.943, 8.502, 22.763], [7.975, 7.414, 18.93], [4.546, 1.748, 18.919], [6.187, 5.648, 24.763], [6.186, 0.402, 24.769], [0.044, 8.371, 16.47], [6.147, 2.386, 21.111], [2.97, 5.727, 19.624], [4.414, 8.588, 20.672], [6.414, 6.323, 19.494], [5.982, 7.297, 21.161], [4.439, 0.72, 22.948], [9.507, 6.112, 19.377], [1.133, 3.384, 20.57], [4.439, 9.755, 24.345], [0.939, 0.722, 22.949], [0.939, 4.502, 24.336], [7.934, 3.035, 20.503], [4.442, 8.5, 22.762], [6.616, 10.298, 18.187], [7.938, 4.5, 24.334], [7.494, 6.354, 15.511], [2.689, 0.405, 24.766], [3.043, 5.918, 17.613], [5.594, 9.834, 19.753], [2.696, 3.55, 18.979], [2.691, 7.09, 23.242], [9.686, 3.208, 24.709], [4.94, 4.86, 19.81], [0.483, 3.898, 16.67], [4.304, 3.161, 20.602], [0.828, 8.62, 20.713], [9.692, 8.461, 24.719], [8.409, 8.156, 16.445], [9.718, 2.418, 21.066], [0.78, 1.891, 19.143], [7.94, 5.976, 22.95], [9.688, 1.839, 23.237], [5.669, 0.972, 16.858], [9.691, 7.092, 23.244], [2.691, 5.649, 24.763], [2.677, 7.28, 21.024], [2.646, 9.699, 20.16], [9.932, 7.174, 21.042], [2.678, 1.85, 20.998], [2.69, 3.209, 24.701], [0.935, 3.248, 22.751], [9.69, 0.404, 24.77], [2.689, 1.838, 23.232], [7.939, 3.249, 22.748], [4.551, 7.321, 19.056], [9.689, 5.649, 24.763], [0.941, 5.973, 22.949], [0.878, 10.163, 18.04], [0.94, 8.499, 22.761], [9.639, 0.67, 18.84], [0.939, 9.755, 24.344], [6.19, 7.091, 23.242], [6.188, 3.207, 24.702], [2.462, 0.883, 19.081], [7.916, 5.067, 20.258], [0.835, 5.213, 19.726], [4.441, 5.974, 22.945], [2.689, 8.461, 24.715], [6.25, 8.588, 16.995], [9.666, 3.35, 17.164], [9.522, 1.866, 17.042], [6.657, 2.296, 13.344], [8.643, 8.749, 14.593], [6.154, 4.752, 12.784], [0.72, 7.76, 18.769], [8.524, 9.824, 17.667], [2.933, 6.135, 14.256], [6.78, 5.225, 17.632], [2.553, 4.092, 16.853], [9.164, 6.168, 17.195], [2.535, 8.668, 17.206], [8.493, 3.998, 16.212], [4.289, 7.561, 16.94], [4.478, 1.811, 17.324], [9.298, 3.839, 18.597], [6.672, 3.32, 12.319], [1.07, 8.694, 17.532], [7.897, 5.406, 16.619], [3.442, 7.288, 15.084], [8.072, 3.468, 11.595], [10.092, 10.064, 20.416], [2.886, 4.775, 14.889], [4.467, 3.184, 16.716], [3.118, 1.098, 17.118]]}, "structure_after_r2SCAN": {"cell_angstrom": [10.5, 10.5, 30.0], "elements": "Si O O O O O Si Si Si O O Si O O O O Si O Si O O Si Si O O O Si O O Si O O Si Si O Si O Si O O Si Si Si O O O O O Si O O O O O O O O O Si O O O Si O Si O Si O O O Si O Hf Hf Hf O O O O O O O O O O O O Hf Hf Hf O O Hf Hf Hf O Hf Hf O Hf Hf O O O O O Hf O O O Hf Hf O Hf O O O Hf O Hf O O O O O O O O Hf O O O O O O Hf Hf Hf O Hf O O O O O P O O O O O O P O In O O O In P O P P P O O O O O O", "tags": "11100010111010010101100000010100011110001100100101010010101101101001010122221122211221111112112221212121112211112111221221111222221221212221112211111111111111111111111111", "positions_angstrom": [[9.501, 4.137, 11.104], [0.164, 3.015, 10.756], [3.89, 10.032, 9.464], [1.648, 9.165, 5.608], [3.771, 7.743, 5.23], [7.476, 1.032, 5.871], [1.722, 2.591, 11.312], [8.667, 5.42, 8.284], [0.463, 6.368, 12.404], [1.424, 1.28, 12.189], [5.653, 3.236, 11.14], [5.131, 8.196, 6.017], [10.048, 9.98, 12.559], [7.151, 5.95, 8.164], [3.136, 3.356, 7.173], [6.047, 6.882, 11.43], [9.757, 3.975, 6.262], [1.503, 6.587, 13.667], [4.71, 3.02, 7.145], [3.176, 2.203, 10.514], [2.009, 4.424, 9.296], [0.182, 9.459, 6.224], [2.316, 7.725, 5.926], [6.136, 0.165, 7.893], [9.752, 8.157, 5.887], [8.655, 4.036, 7.45], [6.038, 0.501, 6.334], [2.005, 9.378, 11.35], [9.465, 2.635, 5.457], [2.462, 5.074, 10.734], [4.958, 1.707, 6.207], [1.26, 6.576, 5.507], [10.224, 6.617, 6.072], [3.455, 9.053, 10.702], [3.904, 6.278, 12.971], [4.788, 2.266, 10.19], [9.838, 7.505, 12.5], [5.891, 5.716, 7.175], [1.317, 1.88, 8.475], [0.708, 3.971, 6.979], [5.53, 10.225, 9.302], [5.055, 5.742, 11.959], [0.189, 0.71, 8.634], [9.818, 6.382, 7.643], [7.54, 8.898, 12.226], [0.458, 9.828, 7.8], [9.933, 0.17, 5.508], [5.675, 0.93, 10.372], [9.016, 1.282, 6.224], [2.181, 3.997, 11.952], [6.062, 6.858, 6.001], [0.071, 0.268, 10.16], [9.345, 1.273, 7.845], [4.539, 5.926, 8.067], [3.49, 7.62, 9.899], [2.402, 7.455, 7.537], [9.132, 5.067, 9.813], [9.585, 5.311, 5.334], [0.751, 10.42, 11.594], [4.082, 5.226, 10.752], [4.741, 8.423, 7.588], [4.684, 9.036, 11.801], [8.987, 8.813, 13.002], [5.104, 2.772, 8.69], [6.209, 8.487, 11.411], [5.697, 9.625, 5.511], [1.774, 3.389, 8.044], [1.464, 6.314, 11.098], [5.662, 4.224, 6.576], [10.086, 5.006, 12.344], [3.788, 7.325, 8.343], [6.389, 8.975, 9.868], [4.487, 4.689, 24.26], [7.987, 9.941, 24.278], [6.237, 2.024, 23.163], [7.987, 0.909, 22.886], [2.832, 4.644, 21.169], [7.808, 1.562, 19.144], [6.239, 8.647, 24.647], [4.488, 3.436, 22.675], [7.991, 8.69, 22.693], [8.026, 7.596, 18.835], [4.602, 1.952, 18.838], [6.235, 5.836, 24.692], [6.234, 0.59, 24.699], [0.073, 8.556, 16.425], [6.196, 2.584, 21.042], [3.01, 5.921, 19.563], [4.464, 8.781, 20.604], [6.454, 6.514, 19.42], [6.03, 7.486, 21.083], [4.487, 0.908, 22.878], [9.562, 6.298, 19.314], [1.178, 3.568, 20.504], [4.486, 9.943, 24.275], [0.987, 0.91, 22.879], [0.987, 4.69, 24.265], [7.978, 3.238, 20.443], [4.489, 8.688, 22.691], [6.658, 10.525, 18.131], [7.986, 4.688, 24.263], [7.506, 6.513, 15.462], [2.737, 0.593, 24.696], [3.085, 6.104, 17.545], [5.619, 10.038, 19.679], [2.74, 3.742, 18.913], [2.739, 7.279, 23.172], [9.734, 3.397, 24.638], [4.99, 5.058, 19.746], [0.52, 4.077, 16.571], [4.359, 3.357, 20.537], [0.883, 8.814, 20.65], [9.74, 8.649, 24.648], [8.435, 8.324, 16.446], [9.758, 2.607, 20.982], [0.839, 2.075, 19.076], [7.988, 6.164, 22.88], [9.736, 2.027, 23.167], [5.717, 1.174, 16.774], [9.738, 7.28, 23.173], [2.739, 5.837, 24.693], [2.731, 7.468, 20.963], [2.696, 9.886, 20.088], [9.982, 7.362, 20.963], [2.732, 2.043, 20.921], [2.738, 3.397, 24.631], [0.982, 3.437, 22.681], [9.738, 0.592, 24.7], [2.737, 2.026, 23.161], [7.986, 3.437, 22.678], [4.59, 7.524, 18.981], [9.737, 5.837, 24.693], [0.989, 6.162, 22.879], [0.916, 10.359, 17.969], [0.987, 8.687, 22.691], [9.685, 0.871, 18.786], [0.987, 9.944, 24.274], [6.238, 7.279, 23.171], [6.236, 3.395, 24.632], [2.515, 1.068, 19.014], [7.968, 5.272, 20.191], [0.871, 5.388, 19.665], [4.488, 6.162, 22.874], [2.737, 8.649, 24.645], [6.28, 8.797, 16.952], [9.712, 3.521, 17.08], [9.568, 2.034, 16.959], [6.671, 2.341, 13.355], [8.652, 8.87, 14.569], [6.112, 4.783, 12.784], [0.797, 7.952, 18.706], [8.561, 10.007, 17.64], [2.953, 6.279, 14.207], [6.844, 5.374, 17.587], [2.584, 4.265, 16.805], [9.214, 6.342, 17.117], [2.574, 8.875, 17.12], [8.542, 4.174, 16.13], [4.319, 7.755, 16.869], [4.522, 2.002, 17.243], [9.343, 4.006, 18.513], [6.664, 3.364, 12.329], [1.114, 8.893, 17.465], [7.944, 5.574, 16.56], [3.447, 7.452, 15.009], [8.065, 3.539, 11.617], [10.15, 10.255, 20.35], [2.93, 4.918, 14.831], [4.498, 3.37, 16.632], [3.17, 1.274, 17.05]]}, "run_times": ["melt and quench of 2 cells with the learned potential PET-MAD, 64 runs (170 atoms): 2,141 to 4,055 s each on 4 vCPUs (AMD EPYC, Intel Xeon).", "r²SCAN relaxation, 128 runs (170 atoms): 120 to 1,456 s each on 16 vCPUs (AMD EPYC, Intel Xeon).", "HSE06 single point, 4 runs (170 atoms): 403 to 1,291 s each on 16 vCPUs (AMD EPYC, Intel Xeon)."]}